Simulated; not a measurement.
{"formula": "CaCu5In", "space_group": "R-3m", "property": "relaxed structure and formation energy", "method": {"name": "r²SCAN", "program": "dft", "known_error": "On alloys and other crystals with few anions or none in our tests, it missed measured formation enthalpies by 0.05 eV per atom and volumes by 1.5% on average. Its competing phases and elements may have used any of our builds. Put on one zero, their energies agreed within 0.13 meV per atom in nine of ten, but about one magnetic run in fifty ended in another state."}, "notes": ["A learned potential took the relaxation's first steps, and DFT finished it. No distortion of lower symmetry was looked for, except any that an order of spins or orbitals brings, so the crystal may be unstable against one.", "The hull is built from a list of measured and predicted phases of these elements, in the same method. Most of those were relaxed by a learned potential and then loosely by DFT, which in a few left the potential's cell as it was.", "In our tests the cohesive energies of 22 transition metals missed by 0.4 eV per atom on average, and a compound carries its elements' errors in proportion.", "The states at the Fermi level are averaged over about 0.1 eV.", "A label such as Ca1 counts that element's sites, in the structure's order.", "The formation energy is relative to fcc Ca, fcc Cu and tetragonal In.", "Our list of phases has no other structure of this formula, so none was compared."], "values": {"formation_energy_eV_per_atom": -0.161, "energy_above_hull_meV_per_atom": 15, "cohesive_energy_eV_per_atom": 3.58, "band_gap_eV": 0.0, "states_at_fermi_level_per_eV_per_atom": 0.38, "unenhanced_sommerfeld_coefficient_mJ_per_K2_per_mol_of_atoms": 0.89, "density_g_per_cm3": 7.25, "volume_Å3_per_atom": 15.47, "magnetic_order": "none", "dimensions_of_bonding": 3, "is_polar": false, "nearest_neighbours_Å": {"Cu–Cu": 2.48, "Cu–In": 2.63, "Ca–Cu": 2.88}, "neighbours": {"Ca1": "12 Cu (6 at 3.04 and 6 at 3.30 Å) and 6 In at 3.34 Å", "Ca2": "18 Cu (6 at 2.88 and 12 at 3.22 Å) and 2 In at 3.33 Å", "Cu1": "9 Cu (3 at 2.48, 3 at 2.51 and 3 at 2.88 Å) and 3 Ca at 2.88 Å", "Cu2": "3 Cu at 2.49 Å, 4 In (1 at 2.63 and 3 at 2.98 Å) and 3 Ca at 3.04 Å", "Cu3": "7 Cu (1 at 2.48, 3 at 2.49 and 3 at 2.51 Å), 2 In at 2.81 Å and 3 Ca (2 at 3.22 and 1 at 3.30 Å) [icosahedron]", "In": "10 Cu (1 at 2.63, 6 at 2.81 and 3 at 2.98 Å) and 4 Ca (1 at 3.33 and 3 at 3.34 Å)"}, "lowest_mixture_of_other_formulas": [{"formula": "CaCu5", "space_group": "P6/mmm", "share_of_atoms": 0.429, "formation_energy_eV_per_atom": -0.115, "structure_is_from": "the Materials Project"}, {"formula": "Cu", "share_of_atoms": 0.357}, {"formula": "CaIn2", "space_group": "P6_3/mmc", "share_of_atoms": 0.214, "formation_energy_eV_per_atom": -0.594, "structure_is_from": "the Materials Project"}], "energy_above_that_mixture_meV_per_atom": 15}, "structure": {"cell": {"a": 4.995, "c": 30.068}, "sites": [["Ca", "3a", 0, 0, 0], ["Ca", "3b", 0, 0, 0.5], ["Cu", "6c", 0, 0, 0.1662], ["Cu", "6c", 0, 0, 0.3019], ["Cu", "18h", 0.166, 0.834, 0.901], ["In", "6c", 0, 0, 0.3893]], "relaxed_in": "r²SCAN", "before_relaxation": {"source": "a calculated one, made by putting other elements into a structure from the Materials Project or the Crystallography Open Database and relaxing it with the learned potential PET-OMat", "space_group": "R-3m", "cell": {"a": 5.045, "c": 30.29}, "sites": [["Ca", "3a", 0, 0, 0], ["Ca", "3b", 0, 0, 0.5], ["Cu", "6c", 0, 0, 0.1662], ["Cu", "6c", 0, 0, 0.3028], ["Cu", "18h", 0.166, 0.834, 0.9014], ["In", "6c", 0, 0, 0.3894]]}}, "notes_on_the_results": {"notes": ["No lower state came from starting with parallel spins."]}, "run_times": {"relaxation_and_ground_state": ["The learned potential PET-MAD, first guess at the structure, which DFT may not use (14 atoms): 13 s on 4 vCPUs (AMD EPYC).", "r²SCAN single point, 5 runs (14 atoms): from 13 s (49 k-points, spin-polarised) to 29 s (400 k-points) on 4 vCPUs (AMD EPYC), summing to 1.8 min.", "r²SCAN relaxation (14 atoms, 242 k-points, 4 steps): 10 s on 16 vCPUs (AMD EPYC).", "r²SCAN single point with band energies (14 atoms, 256 k-points, bands at 150 k-points): 20 s on 16 vCPUs (AMD EPYC).", "Together these used 16 vCPU-minutes."]}}